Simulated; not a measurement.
{"formula": "SrAg2CuCl6", "space_group": "P1", "property": "effective masses", "method": {"name": "r²SCAN+rVV10 without spin–orbit coupling or phonons, as the bare bands' conductivity masses, averaged over each edge's carriers at 300 K", "program": "The DFT code and BoltzTraP2 26.3.1"}, "notes": ["A carrier's mass is the harmonic mean over directions.", "The distance to the next band is the least at one k-point, among the states within 0.1 eV of the edge.", "The moments are held in their order, which a real crystal may have lost at 300 K. Another order, even of nearly the same energy, can halve or double a heavy mass.", "Values are capped at 50 mₑ. A heavier mass is only rough, and the interpolation's noise can make it far too light.", "The remaining notes are on the crystal's structure and ground state.", "r²SCAN binds monovalent Cu in halides too weakly against divalent Cu and the metal, by 0.3 to 0.5 eV for each Cu atom in our tests against measurement. So it makes the real CuCl, CuBr and CuI unstable, and halides with less Cu too stable.", "Without a U, the gap in r²SCAN+rVV10 of a compound with moments on an open d shell can be several times too narrow.", "r²SCAN+rVV10 can choose the wrong magnetic order, or give one to a crystal that really has none."], "caution": "Some of these results are doubtful; see the notes after them.", "values": {"electron_mass_mₑ": 21, "electron_masses_by_direction_mₑ": {"along [1−1−1]": 7.9, "at 11° from [01−1]": "over 50", "at 8° from [111]": "over 50"}, "electron_density_of_states_mass_mₑ": 16, "effective_density_of_conduction_states_at_300_K_per_cm3": 1.6e+21, "distance_to_the_next_conduction_band_of_its_spin_eV": 2.66, "hole_mass_mₑ": 6.6, "hole_masses_by_direction_mₑ": {"at 8° from c": 3.5, "at 9° from a": 7.0, "at 6° from the normal to the ac plane": 38}, "hole_density_of_states_mass_mₑ": 8.0, "effective_density_of_valence_states_at_300_K_per_cm3": 5.7e+20, "distance_to_the_next_valence_band_of_its_spin_eV": 0.02}, "structure": {"cell": {"a": 6.675, "b": 6.625, "c": 6.908, "alpha": 116.06, "beta": 90.53, "gamma": 115.12}, "sites": [["Ag", "1a", 0, 0, 0], ["Ag", "1a", 0.5017, 0.9868, 0.5261], ["Sr", "1a", 0.7977, 0.568, 0.394], ["Cu", "1a", 0.3087, 0.585, 0.9131], ["Cl", "1a", 0.1002, 0.7494, 0.145], ["Cl", "1a", 0.2181, 0.7203, 0.6836], ["Cl", "1a", 0.3746, 0.4479, 0.1516], ["Cl", "1a", 0.529, 0.4404, 0.6951], ["Cl", "1a", 0.6758, 0.0444, 0.1815], ["Cl", "1a", 0.9127, 0.0899, 0.6844]], "relaxed_in": "r²SCAN+rVV10", "starting_structure": "a calculated one from the Alexandria database"}, "ground_state": {"method": "r²SCAN+rVV10", "program": "dft", "energy_above_hull_meV_per_atom": 77, "magnetic_order": "antiferromagnetic"}, "notes_on_the_results": {"notes": ["Electrons: 7.89 mₑ along [1−1−1], 88 at 11° from [01−1] and 590 at 8° from [111], with a harmonic mean of 21.5. Their density-of-states mass, with all bands and valleys, is 16.0 mₑ. At the edge's own wavevector, the next band of its spin lies 3.36 eV higher. Among the states within 0.1 eV of the edge, that vertical distance falls to about 2.66 eV.", "The gap of these bands, 0.49 eV, is well under HSE06's, 1.84, but HSE06 can overstate the gaps of such compounds, so either may be the nearer.", "The magnetic cell is twice as large as the crystal's primitive cell. That folds the bands, so the next band can be the same one, brought from another wavevector."], "on_the_method": {"known_error": "We have no test on magnets or on bands as narrow as its electrons' and holes', whose masses depend strongly on the functional, and whose real carriers often hop as small polarons."}}, "run_times": {"this_property": ["r²SCAN+rVV10 single point with band energies, 6 runs (20 atoms, 90 k-points, spin-polarised): from 42 s (bands at 62 k-points) to 5.7 min (bands at 299 k-points) on 16 vCPUs, summing to 12 min.", "BoltzTraP2, band interpolation and Boltzmann transport (20 atoms, 12 bands, 546 irreducible k-points): 10 s on 4 vCPUs (AMD EPYC).", "Together these used 3.1 vCPU-hours."]}}